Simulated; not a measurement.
{"formula": "C12H19NO4", "space_group": "P2_1", "property": "relaxed structure and formation energy", "method": {"name": "r²SCAN+rVV10", "program": "dft", "known_error": "On molecular and organic crystals with hydrogen in our tests, none with a Hubbard U, it put 14 formation energies 0.1 eV per atom below their measured enthalpies, and made volumes 5% too small, on average. Its competing phases and elements may have used any of our builds. Put on one zero, their energies agreed within 0.13 meV per atom in nine of ten, but about one magnetic run in fifty ended in another state."}, "notes": ["The hull is built from a list of measured and predicted phases of these elements, in the same method. Most of those were relaxed by a learned potential and then loosely by DFT, which in a few left the potential's cell as it was.", "The formation energy leaves out zero-point energy, which matters with so much hydrogen, and in our tests those of compounds rich in N–H bonds lay 0.06 to 0.19 eV per atom below their measured enthalpies.", "The cohesive energy is relative to free atoms, and not to free molecules.", "An organic compound can lie far above the hull and still keep, since its bonds change only over high barriers.", "The groups are judged by their atoms' distances, and leave out bonds to metals.", "A label such as C1 counts that element's sites, in the structure's order.", "The formation energy is relative to graphite, H₂ molecules, O₂ molecules and N₂ molecules.", "Our list of phases has no other structure of this formula, so none was compared.", "In a crystal of molecules, the gap in r²SCAN+rVV10 was typically 35 to 45% narrower than by G₀W₀ in our tests."], "values": {"formation_energy_eV_per_atom": -0.334, "energy_above_hull_meV_per_atom": 135, "cohesive_energy_eV_per_atom": 4.59, "band_gap_eV": 4.6, "gap_is_direct": true, "least_direct_gap_eV": 4.6, "density_g_per_cm3": 1.36, "volume_Å3_per_atom": 8.16, "magnetic_order": "none", "covalent_groups_of_non_metals_per_formula_unit": {"C2H3O3": 1, "C10H16NO": 1}, "dimensions_of_bonding": 0, "is_polar": true, "nearest_neighbours_Å": {"H–O": 0.98, "H–N": 1.04, "C–H": 1.08, "C–O": 1.25, "C–C": 1.39}, "neighbours": {"C1": "2 O at 1.25 and 1.27 Å (124° apart) and 1 C at 1.51 Å", "C2": "2 H at 1.10 Å (106° apart), 1 O at 1.40 Å and 1 C at 1.51 Å (O–C–C 113°)", "C3": "3 H at 1.09 Å and 1 N at 1.48 Å", "C4": "1 H at 1.10 Å, 1 O at 1.41 Å and 2 C at 1.51 and 1.54 Å", "C5": "1 H at 1.09 Å, 1 N at 1.50 Å and 2 C at 1.52 and 1.54 Å", "C6, C7, C9, C11 and C12": "1 H at 1.08 to 1.09 Å and 2 C at 1.39 Å (C–C–C 120 to 121°)", "C8": "3 H at 1.09 Å and 1 C at 1.52 Å", "C10": "3 C (2 at 1.39 and 1 at 1.51 Å)", "H1, H3, H6, H8, H9, H10, H11, H12, H13, H14, H15, H16, H17, H18 and H19": "1 C at 1.08 to 1.10 Å", "H2": "1 O at 0.98 Å, facing 1 O at 1.79 Å (O–H···O 158°)", "H4 and H5": "1 N at 1.04 to 1.05 Å, facing 1 O at 1.69 to 1.70 Å (N–H···O 169 to 173°)", "H7": "1 O at 1.00 Å, facing 1 O at 1.67 Å (O–H···O 176°)", "O1 and O3": "1 C at 1.25 to 1.27 Å", "O2 and O4": "1 H at 0.98 to 1.00 Å and 1 C at 1.40 to 1.41 Å", "N": "2 H at 1.04 and 1.05 Å (108° apart) and 2 C at 1.48 and 1.50 Å (C–N–C 114°)"}, "lowest_mixture_of_other_formulas": [{"formula": "CH4", "space_group": "I-43m", "share_of_atoms": 0.278, "formation_energy_eV_per_atom": -0.258, "structure_is_from": "the Materials Project"}, {"formula": "C", "share_of_atoms": 0.278}, {"formula": "H2O", "space_group": "R-3", "share_of_atoms": 0.25, "formation_energy_eV_per_atom": -1.067, "structure_is_from": "the Materials Project"}, {"formula": "NH3·H2O", "space_group": "Pbca", "share_of_atoms": 0.194, "formation_energy_eV_per_atom": -0.675}], "energy_above_that_mixture_meV_per_atom": 135}, "structure": {"cell": {"a": 9.327, "b": 5.974, "c": 10.759, "beta": 101.36}, "sites": [["C", "2a", -0.0008, 0, 0.2716], ["C", "2a", 0.0679, 0.657, 0.6454], ["C", "2a", 0.1674, 0.0459, 0.9164], ["C", "2a", 0.2717, 0.4529, 0.1914], ["C", "2a", 0.2995, 0.3109, 0.0794], ["C", "2a", 0.3081, 0.093, 0.5731], ["C", "2a", 0.373, 0.8838, 0.5692], ["C", "2a", 0.3839, 0.4361, 0.9944], ["C", "2a", 0.3828, 0.2604, 0.6493], ["C", "2a", 0.4162, 0.5073, 0.2779], ["C", "2a", 0.4798, 0.7178, 0.2769], ["C", "2a", 0.4902, 0.3413, 0.3564], ["H", "2a", 0.0076, 0.8157, 0.6404], ["H", "2a", 0.0602, 0.6915, 0.4631], ["H", "2a", 0.058, 0.0051, 0.8658], ["H", "2a", 0.0905, 0.1768, 0.0668], ["H", "2a", 0.1009, 0.3662, 0.9524], ["H", "2a", 0.1796, 0.6945, 0.6966], ["H", "2a", 0.149, 0.7148, 0.2078], ["H", "2a", 0.2135, 0.9015, 0.972], ["H", "2a", 0.2003, 0.1253, 0.5169], ["H", "2a", 0.2069, 0.3503, 0.2454], ["H", "2a", 0.2338, 0.0957, 0.8484], ["H", "2a", 0.3259, 0.5882, 0.9578], ["H", "2a", 0.3168, 0.7541, 0.5077], ["H", "2a", 0.3337, 0.4249, 0.6498], ["H", "2a", 0.3587, 0.1601, 0.1177], ["H", "2a", 0.4004, 0.3341, 0.9146], ["H", "2a", 0.42, 0.8472, 0.2178], ["H", "2a", 0.4398, 0.1784, 0.361], ["H", "2a", 0.4912, 0.4816, 0.0489], ["O", "2a", 0.0195, 0.5574, 0.8445], ["O", "2a", 0.066, 0.5688, 0.5246], ["O", "2a", 0.068, 0.8292, 0.3173], ["O", "2a", 0.1913, 0.6421, 0.1399], ["N", "2a", 0.1557, 0.2329, 0.0047]], "relaxed_in": "r²SCAN+rVV10", "before_relaxation": {"source": "a measured one from the Crystallography Open Database", "space_group": "P2_1", "cell": {"a": 9.595, "b": 6.047, "c": 10.825, "beta": 101.61}, "sites": [["C", "2a", 0.0017, 0, 0.2712], ["C", "2a", 0.0625, 0.657, 0.6476], ["C", "2a", 0.1653, 0.0521, 0.9189], ["C", "2a", 0.2734, 0.4524, 0.1942], ["C", "2a", 0.2973, 0.3134, 0.0816], ["C", "2a", 0.3135, 0.0881, 0.5782], ["C", "2a", 0.3762, 0.884, 0.5727], ["C", "2a", 0.3768, 0.4378, 0.9957], ["C", "2a", 0.3857, 0.2538, 0.6532], ["C", "2a", 0.4161, 0.5068, 0.2784], ["C", "2a", 0.4787, 0.7129, 0.2754], ["C", "2a", 0.4891, 0.3432, 0.3559], ["H", "2a", 0.007, 0.7977, 0.643], ["H", "2a", 0.059, 0.6807, 0.475], ["H", "2a", 0.066, 0.0197, 0.868], ["H", "2a", 0.103, 0.1907, 0.065], ["H", "2a", 0.107, 0.3407, 0.962], ["H", "2a", 0.159, 0.6927, 0.691], ["H", "2a", 0.161, 0.6927, 0.193], ["H", "2a", 0.203, 0.9227, 0.962], ["H", "2a", 0.218, 0.1147, 0.529], ["H", "2a", 0.218, 0.3577, 0.247], ["H", "2a", 0.22, 0.1117, 0.849], ["H", "2a", 0.321, 0.5607, 0.954], ["H", "2a", 0.326, 0.7777, 0.519], ["H", "2a", 0.337, 0.4147, 0.649], ["H", "2a", 0.348, 0.1807, 0.115], ["H", "2a", 0.392, 0.3547, 0.923], ["H", "2a", 0.43, 0.8307, 0.223], ["H", "2a", 0.442, 0.2027, 0.361], ["H", "2a", 0.463, 0.4787, 0.038], ["O", "2a", 0.0154, 0.5562, 0.8444], ["O", "2a", 0.0598, 0.57, 0.5261], ["O", "2a", 0.0683, 0.8318, 0.3171], ["O", "2a", 0.1948, 0.6409, 0.1432], ["N", "2a", 0.1563, 0.2376, 0.0077]]}}, "measured": ["Measured at 150 K: a = 9.595 Å, b = 6.047 Å, c = 10.825 Å and β = 101.61° (Acta Crystallographica B, 2006; COD 2100466). The relaxed volume is 4.5% smaller. In the measured cell, the relaxed fractional coordinates put every atom but H within 0.08 Å of its measured place, and every H within 0.28 Å. A measured place of H is often rough, above all where it was found with X-rays, which hardly see H and put it too near the atom that it is bonded to."], "notes_on_the_results": {"notes": ["DFT reaches this structure both by itself and after a learned potential has taken the relaxation's first steps. No distortion of lower symmetry was looked for, except any that an order of spins or orbitals brings, so the crystal may be unstable against one.", "The strongest bonds, judged by their lengths, form separate C₁₀H₁₆ON and C₂H₃O₃ groups, and the shortest contact between those is H–O at 1.67 Å. Between atoms other than H it is O–O at 2.66 Å.", "No moments survive from a start with parallel spins.", "The band gap is direct, at Γ."]}, "run_times": {"relaxation_and_ground_state": ["The learned potential PET-MAD, first guess at the structure, which DFT may not use (72 atoms): 41 s on 4 vCPUs (Intel Xeon).", "r²SCAN+rVV10 single point, 2 runs (72 atoms, 18 k-points, spin-polarised): 17 to 36 s each on 16 vCPUs.", "r²SCAN+rVV10 relaxation, 3 runs (72 atoms): from 33 s (12 k-points, 12 steps) to 45 s (18 k-points, 13 steps) on 16 vCPUs (AMD EPYC), summing to 1.9 min.", "r²SCAN+rVV10 single point with band energies, 2 runs (72 atoms, 18 k-points): 11 s (bands at 5 k-points) and 34 s (bands at 55 k-points) on 16 vCPUs (AMD EPYC).", "Together these used 59 vCPU-minutes."]}}